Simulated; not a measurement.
{"formula": "ZrOS", "space_group": "P4/nmm", "property": "band gap", "method": {"name": "HSE06, without phonons or spin–orbit coupling, but for the values that name the coupling", "program": "dft", "known_error": "In our tests on 150 semiconductors to which it gave 1 to 4 eV, HSE06 missed the measured gap by 0.3 eV on average, and was up to about 1 eV too narrow in ionic ones."}, "notes": ["The remaining notes are on the crystal's structure and ground state.", "A real form can lie above another if it is made at high pressure or temperature. DFT can also misrank two forms, as r²SCAN puts rutile above anatase, and hcp Co above bcc."], "caution": "The crystal's structure or ground state is in some doubt; see the notes after the results.", "values": {"band_gap_eV": 1.66, "gap_type": "direct", "valence_top_at": "Γ", "conduction_bottom_at": "Γ", "least_direct_gap_eV": 1.66, "band_gap_with_spin_orbit_eV": 1.61}, "structure": {"origin_choice": 2, "cell": {"a": 3.601, "c": 6.377}, "sites": [["Zr", "2c", 0.25, 0.25, 0.1958], ["O", "2a", 0.75, 0.25, 0], ["S", "2c", 0.25, 0.25, 0.6288]], "relaxed_in": "r²SCAN", "starting_structure": "a calculated one from the Materials Project"}, "ground_state": {"method": "r²SCAN", "program": "dft", "energy_above_hull_meV_per_atom": 29, "band_gap_eV": 1.19, "magnetic_order": "none"}, "notes_on_the_results": {"notes": ["The gap with spin–orbit coupling is HSE06's, less the 0.05 eV that the coupling takes from the gap in r²SCAN on this structure.", "The remaining notes are on the crystal's structure and ground state.", "The crystal lies 29 meV per atom above another structure of this formula, a measured one (COD 9009070) in space group P2_13."]}, "run_times": {"this_property": ["HSE06 single point (6 atoms, 216 k-points): 10 s on 16 vCPUs (AMD EPYC).", "r²SCAN+SOC single point with band energies (6 atoms, 100 k-points, with a search for the band edges over many further k-points): 5 s on 16 vCPUs (AMD EPYC).", "Together these used 4.0 vCPU-minutes.", "Of these, the runs added for a study of the band edges with spin–orbit coupling (methods run: r²SCAN+SOC) used 80 vCPU-seconds.", "A calculation may also rest on runs that weren't added for it."]}}